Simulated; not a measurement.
{"formula": "YNiSi3", "space_group": "Cmmm", "property": "Raman spectrum", "method": {"name": "harmonic modes at Γ, from force constants by perturbation theory in r²SCAN", "program": "The DFT code, with our own scripts for the modes and their symmetries", "known_error": "In our tests on 8 metals, half of 23 measured Raman lines were met within 2.1%, but three were 13 to 15% off."}, "notes": ["Only a few kinds of bond are examined in naming a mode's motion, so it may also stretch others.", "The lines' areas aren't calculated.", "The k-points can move a metal's low modes far: in our tests a denser mesh raised one by half in one metal, and made a large imaginary one real in another."], "caution": "Some of these results are doubtful; see the notes after them.", "values": {"lines_allowed_by_symmetry": 15, "strongest_line_cm-1": null, "strongest_line_percent_of_area": null, "strongest_line_efficiency_1e-9_per_cm_per_sr": null, "total_efficiency_1e-9_per_cm_per_sr": null, "lines": [{"frequency_cm-1": 66, "symmetry": "B3g", "kinetic_energy_and_motion": "Si 76%, Ni 22%; stretches Si–Si"}, {"frequency_cm-1": 106, "symmetry": "B1g", "kinetic_energy_and_motion": "Si 79%, Y 16%; stretches Si–Si"}, {"frequency_cm-1": 108, "symmetry": "B3g", "kinetic_energy_and_motion": "Y 38%, Ni 33%, Si 29%"}, {"frequency_cm-1": 115, "symmetry": "B1g", "kinetic_energy_and_motion": "Ni 59%, Si 20%, Y 20%"}, {"frequency_cm-1": 154, "symmetry": "Ag", "kinetic_energy_and_motion": "Y 99%"}, {"frequency_cm-1": 161, "symmetry": "B3g", "kinetic_energy_and_motion": "Si 51%, Y 32%, Ni 18%"}, {"frequency_cm-1": 174, "symmetry": "B1g", "kinetic_energy_and_motion": "Y 62%, Si 30%"}, {"frequency_cm-1": 229, "symmetry": "Ag", "kinetic_energy_and_motion": "Ni 90%"}, {"frequency_cm-1": 237, "symmetry": "B3g", "kinetic_energy_and_motion": "Si 72%, Y 28%"}, {"frequency_cm-1": 359, "symmetry": "B3g", "kinetic_energy_and_motion": "Si 72%, Ni 27%; stretches Ni–Si and Si–Si"}, {"frequency_cm-1": 372, "symmetry": "B1g", "kinetic_energy_and_motion": "Si 73%, Ni 27%; stretches Ni–Si and Si–Si"}, {"frequency_cm-1": 409, "symmetry": "B1g", "kinetic_energy_and_motion": "Si 98%; stretches Si–Si"}, {"frequency_cm-1": 442, "symmetry": "Ag", "kinetic_energy_and_motion": "Si 93%; stretches Ni–Si and Si–Si"}, {"frequency_cm-1": 475, "symmetry": "Ag", "kinetic_energy_and_motion": "Si 100%; stretches Si–Si"}, {"frequency_cm-1": 481, "symmetry": "Ag", "kinetic_energy_and_motion": "Si 96%; stretches Si–Si"}], "optical_modes_by_where_symmetry_allows_them": {"Raman": "5Ag + 5B1g + 5B3g", "infrared": "4B1u + 4B2u + 4B3u"}}, "structure": {"cell": {"a": 3.925, "b": 20.932, "c": 3.955}, "sites": [["Y", "4i", 0, 0.1687, 0], ["Ni", "4j", 0, 0.3902, 0.5], ["Si", "4i", 0, 0.4438, 0], ["Si", "4j", 0, 0.0562, 0.5], ["Si", "4j", 0, 0.2824, 0.5]], "relaxed_in": "r²SCAN", "starting_structure": "a calculated one from the Materials Project"}, "ground_state": {"method": "r²SCAN", "program": "dft", "energy_above_hull_meV_per_atom": 0, "magnetic_order": "none"}, "notes_on_the_results": {"notes": ["In frozen waves, with the same functional and other k-points, the mode nearest to the one at 66 cm⁻¹ lies at 78, so that frequency is doubtful.", "In r²SCAN the crystal has no gap, so any laser would be in resonance.", "A separate calculation of its harmonic spectrum, by frozen waves, found no imaginary mode at its own wavevectors."]}, "run_times": {"this_property": ["r²SCAN DFPT Γ-point phonons with their ground state (10 atoms, 560 k-points): 13 min on 16 vCPUs (AMD EPYC)."]}}